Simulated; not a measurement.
{"what": "One H atom of 5 eV hits bare W(110), along the normal, as an ion from a plasma would", "aimed_at": "a point 0.1 Å from the highest W atom", "series": "Other records change one of the energy, the projectile, the angle, the aim and the surface.", "method": "Born–Oppenheimer dynamics on r²SCAN forces from plane-wave PAW DFT in VASP, at a cutoff of 400 eV, with the PAW files W_sv_GW and H_GW, the Γ point, Gaussian smearing of 0.2 eV and no dipole correction. Our script moved the atoms by velocity Verlet, with a varying time step. The slab was relaxed in r²SCAN, to forces of 0.03 eV/Å, and starts at rest, with no thermal or zero-point motion. The H arrives as a neutral atom with 5 eV far from the surface, and stands for an ion that has been neutralised on its way in. It starts 1.0 Å beyond a bond's length, without spin, which the metal would soon quench, and at the speed that gives the total energy of the spin-polarised atom far away. The atoms at the slab's back are on weak springs, with friction and a mass of at least 16 daltons, so that they take up the shock as a deep solid would. Atoms over 5.4 Å to the side of the first contact have a weaker friction, which takes up what would have spread sideways, unless the projectile has touched them or they're off their sites. Spin-polarised states are tried as atoms come loose, but only for H and for those with two or more unpaired electrons when free, and not always for fast ones, which can be taken out from 1 Å beyond a bond's length. If a trial's state is lower, and the atom or group that gains the moment is loose, that gets the difference back as motion, having been pulled back by too high a state. Otherwise the difference is lost. Whatever comes clear of the slab is taken out of the cell, and its energy is corrected for the rest of its way by calculating it and the slab apart. The run ends 60 fs after the last atom had 1 eV or was on its way out, or at a limit of time or steps. It goes on for up to 510 fs after the hardest collision while a halogen, or a projectile heavier than He, is driven in and most of the energy is potential, since it may then rebound. If a bond has changed, an atom other than H is over 2 Å from its place, or the slab has gained or lost an atom, it's then relaxed with its back held, which is a sudden quench.", "surface": "The slab was cut from the bulk crystal, with 5 atomic layers. The lowest 2 are held at the bulk's places. For this impact it was repeated sideways, to 2.17 times the area. The cell is W₁₃₀, over 184 Å², and 8.9 Å thick. Here only 26 atoms count as its back, and the rest are free.", "known_errors": "This is one trajectory, and no yield or mean. The first collision changes smoothly with the aim and the energy, but what leaves and what damage stays can change wholly with a shift of a few tenths of an Å, as a real surface's vibrations would bring. The surface is undamaged, where one under a plasma is soon disordered. The electrons stay in their ground state, so an ion's neutralisation energy and any heating of the electrons are left out. For H on a metal the loss to the electrons may well be larger than the loss to the atoms that is calculated here: in simulations with electronic friction, H of 2.76 eV on W(110) gave the atoms only 3 to 16% of its mean loss (Martin-Barrios et al., Phys. Chem. Chem. Phys. 24, 20813 (2022)). The usual cells' sizes and frictions were tested with the learned potential NEP89 and a ZBL repulsion, on 780 impacts of Ar at 25 to 75 eV on 13 surfaces, against cells of about 800 to 1,500 atoms, which for the amorphous ones were wider but no deeper. The projectile's fate was the same in 97%, and the energy that it kept differed by a mean 0.4% of the impact's. Where either cell lost an atom off its top, both lost as many in about 70%. The counts of broken bonds differed by 28% of their mean. This sort of impact hasn't been checked against measurements.", "depths": "Depths count down from the host's top, which is the highest atom of its own elements in the slab at rest, outside any loose molecule, and are negative above that. Bonds are judged by distance.", "first_atoms_near_the_line_of_flight_in_r²SCAN": [{"atom": "W", "depth_Å": 0.0, "off_the_line_by_Å": 0.1, "bonded_to": "10 W", "its_shortest_bond_Å": 2.67, "Bader_charge_e": -0.06}, {"atom": "W", "depth_Å": 2.15, "off_the_line_by_Å": 1.48, "bonded_to": "14 W", "its_shortest_bond_Å": 2.67, "Bader_charge_e": 0.05}, {"atom": "W", "depth_Å": 2.15, "off_the_line_by_Å": 1.68, "bonded_to": "14 W", "its_shortest_bond_Å": 2.67, "Bader_charge_e": 0.05}, {"atom": "W", "depth_Å": 4.4, "off_the_line_by_Å": 0.1, "bonded_to": "14 W", "its_shortest_bond_Å": 2.74, "Bader_charge_e": 0.01}], "outcome_in_r²SCAN": "The H is reflected, and keeps 4.91 eV (98.3% of its energy). Nothing else leaves within 74 fs. No bond is left broken or new.", "the_trajectory_in_r²SCAN": {"fs": 74, "steps": 62, "the_projectile's_greatest_depth_Å": -1.09, "its_closest_approaches_Å": {"W": 1.09}, "what_came_clear": [{"what": "H", "through": "the top", "clear_after_fs": 12, "kinetic_energy_far_away_eV": 4.91, "degrees_from_the_normal": 12, "turned_by_degrees": 168, "cost_of_the_rest_of_its_way_when_taken_out_eV": 0.28}], "greatest_kinetic_energy_of_one_of_the_slab's_atoms_eV": {"W": {"in_the_trajectory": 0.11, "from_a_head-on_collision_of_two_free_atoms": 0.11}}, "where_the_energy_is_at_the_end_eV": {"the_motion_of_all_that_left": 4.91, "the_motion_of_all_that_stayed": 0.01, "potential_energy": 0.07, "taken_up_by_friction": 0.0, "lost_by_the_total's_error": 0.0}, "some_steps": {"columns": ["fs", "the projectile's depth, Å", "its kinetic energy, eV", "its nearest atom, Å", "the slab's kinetic energy, eV", "the potential energy, eV"], "rows": [[0.3, -2.86, 5.41, "W 2.86", 0.0, -0.41], [2.2, -2.22, 6.64, "W 2.23", 0.0, -1.64], [3.9, -1.59, 7.1, "W 1.59", 0.0, -2.11], [5.9, -1.09, 0.04, "W 1.09", 0.02, 5.02], [6.8, -1.22, 3.63, "W 1.23", 0.08, 1.29], [8.7, -1.86, 7.13, "W 1.89", 0.11, -2.23], [10.5, -2.48, 5.96, "W 2.52", 0.09, -1.05], [50.5, null, null, null, 0.03, 0.06]]}}, "the_hardest_collision": {"about": "The step with the greatest force on the projectile, before anything had left. Its potential energy counts from the slab at rest and the projectile far away, and is a single point in each method on r²SCAN's structures. ", "fs": 5.9, "depth_Å": -1.09, "nearest_atom": "W", "distance_Å": 1.09, "r²SCAN_force_eV_per_Å": 35.8, "the_projectile's_kinetic_energy_eV": 0.04, "potential_energy_eV": {"r²SCAN": 5.02, "r²SCAN+rVV10": 5.0, "PBEsol": 4.95, "RPBE": 5.3}, "the_methods'_spread": "0.35 eV, which is 7% of the impact's energy"}, "starting_structure": {"about": "36 atoms at and beneath the first contact, relaxed in r²SCAN. All places are in Cartesian Å, with x and y from the aim, and z from the host's top. The line of flight crosses x = y = 0 at z = 0.00.", "cell": [[8.579, -10.784, 0.0], [13.821, 4.044, 0.0], [0.0, 0.0, 22.9]], "atoms": ["W -0.09 -0.03 0.00", "W 2.29 -1.38 0.00", "W 0.38 2.66 0.00", "W -0.57 -2.73 0.00", "W -2.48 1.31 0.00", "W 2.77 1.31 0.00", "W -2.95 -1.38 0.00", "W 1.81 -4.08 0.00", "W -2.00 4.01 0.00", "W 5.15 -0.03 0.00", "W 3.24 4.01 0.00", "W -3.43 -4.08 0.00", "W -5.34 -0.03 0.00", "W 4.67 -2.73 0.00", "W 0.86 5.36 0.00", "W 1.34 0.64 -2.15", "W -1.52 -0.71 -2.15", "W 0.86 -2.06 -2.15", "W -1.05 1.99 -2.15", "W 3.72 -0.71 -2.15", "W 1.81 3.34 -2.15", "W -2.00 -3.40 -2.15", "W -3.91 0.64 -2.15", "W 4.20 1.99 -2.15", "W 3.24 -3.40 -2.15", "W -0.57 4.68 -2.15", "W 0.38 -4.75 -2.15", "W -3.43 3.34 -2.15", "W -4.38 -2.06 -2.15", "W -0.09 -0.03 -4.40", "W 2.29 -1.38 -4.40", "W 0.38 2.66 -4.40", "W -0.57 -2.73 -4.40", "W -2.48 1.31 -4.40", "W 2.77 1.31 -4.40", "W -2.95 -1.38 -4.40"]}, "run_times": ["r²SCAN relaxation in VASP, 2 runs (130 atoms): 6,508 to 8,967 s each on 32 vCPUs (AMD EPYC).", "single points of a free atom or molecule in VASP, in several spin states (r²SCAN) (1 atoms): 30 s on 16 vCPUs (AMD EPYC).", "a leg of a r²SCAN trajectory in VASP (131 atoms): 6,944 s on 32 vCPUs (Intel Xeon).", "single points in VASP (r²SCAN, r²SCAN+rVV10, PBEsol, RPBE), 2 runs (130 to 131 atoms): 1,585 to 1,636 s each on 32 vCPUs (AMD EPYC, Intel Xeon).", "single points of a free atom or molecule in VASP, in several spin states (r²SCAN, r²SCAN+rVV10, PBEsol, RPBE) (1 atoms): 65 s on 16 vCPUs (AMD EPYC).", "r²SCAN single point in VASP, with Bader's charges by critic2 (130 atoms): 938 s on 32 vCPUs (AMD EPYC)."]}